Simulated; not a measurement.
{"formula": "Tl4GeCl6", "space_group": "Cc", "property": "electric field gradients and quadrupole couplings", "method": {"name": "r²SCAN+rVV10", "program": "dft", "known_error": "In our tests on 74 crystals, 83 quadrupole couplings of various elements lay typically 10% from the measured ones, and within 25% four times in five, though small ones can be far off."}, "notes": ["The gradients are for atoms at rest. Vzz is the tensor's principal value of largest size. A coupling is the size of eQVzz/h, for the isotope's tabulated quadrupole moment Q (Stone, IAEA, INDC(NDS)-0833, 2021). A site's number counts its element's sites in the structure's order.", "Spin–orbit coupling is left out, which can move the gradients at and beside Tl. In our tests it moved some heavy elements' by next to nothing, and Bi's in Bi₂Se₃ by over half.", "We haven't compared a gradient at Tl1, Tl2, Tl3 and Tl4 with measurement, so the known error doesn't cover it.", "The remaining notes are on the crystal's structure and ground state.", "Without spin–orbit coupling, the gap in r²SCAN+rVV10 of a halide of Tl or Pb is typically about 10% too narrow.", "With spin–orbit coupling a gap in r²SCAN+rVV10 is usually too narrow, so it needn't be nearer the real one than the gap without."], "caution": "Some of these results are doubtful; see the notes after them.", "structure": {"cell": {"a": 12.64, "b": 6.53, "c": 16.434, "beta": 105.27}, "sites": [["Tl", "4a", 0, 0.2416, 0], ["Tl", "4a", 0.1528, 0.2004, 0.3259], ["Tl", "4a", 0.3289, 0.2092, 0.006], ["Tl", "4a", 0.2507, 0.3082, 0.6864], ["Ge", "4a", 0.4363, 0.2029, 0.2636], ["Cl", "4a", -0.0274, 0.4317, 0.1825], ["Cl", "4a", -0.0198, 0.0693, 0.67], ["Cl", "4a", 0.1263, 0.3065, 0.8501], ["Cl", "4a", 0.2607, 0.3367, 0.5086], ["Cl", "4a", 0.2134, 0.1902, 0.1428], ["Cl", "4a", 0.4454, 0.3794, 0.8752]], "relaxed_in": "r²SCAN+rVV10", "starting_structure": "a calculated one from the Alexandria database"}, "values": {"sites": {"Tl1": {"Vzz_1e21_V_per_m2": 10.6, "asymmetry": 0.62}, "Tl2": {"Vzz_1e21_V_per_m2": 8.97, "asymmetry": 0.47}, "Tl3": {"Vzz_1e21_V_per_m2": -11.0, "asymmetry": 0.99}, "Tl4": {"Vzz_1e21_V_per_m2": -11.5, "asymmetry": 0.38}, "Ge": {"Vzz_1e21_V_per_m2": -11.1, "asymmetry": 0.3, "isotope": "73Ge", "quadrupole_coupling_size_MHz": 52.4, "highest_NQR_line_MHz": 8.67}, "Cl1": {"Vzz_1e21_V_per_m2": 12.7, "asymmetry": 0.09, "Vzz_axis": "towards a neighbouring Ge", "isotope": "35Cl", "quadrupole_coupling_size_MHz": 25.1, "highest_NQR_line_MHz": 12.6}, "Cl2": {"Vzz_1e21_V_per_m2": 14.9, "asymmetry": 0.14, "Vzz_axis": "towards a neighbouring Ge", "isotope": "35Cl", "quadrupole_coupling_size_MHz": 29.5, "highest_NQR_line_MHz": 14.8}, "Cl3": {"Vzz_1e21_V_per_m2": 10.2, "asymmetry": 0.12, "Vzz_axis": "towards a neighbouring Ge", "isotope": "35Cl", "quadrupole_coupling_size_MHz": 20.2, "highest_NQR_line_MHz": 10.1}, "Cl4": {"Vzz_1e21_V_per_m2": -2.24, "asymmetry": 0.34, "Vzz_axis": "at 68° to its shortest bond (to Tl)", "isotope": "35Cl", "quadrupole_coupling_size_MHz": 4.42, "highest_NQR_line_MHz": 2.25}, "Cl5": {"Vzz_1e21_V_per_m2": 3.07, "asymmetry": 0.12, "Vzz_axis": "at 20° to its shortest bond (to Ge)", "isotope": "35Cl", "quadrupole_coupling_size_MHz": 6.07, "highest_NQR_line_MHz": 3.04}, "Cl6": {"Vzz_1e21_V_per_m2": 1.74, "asymmetry": 0.63, "Vzz_axis": "at 42° to its shortest bond (to Tl)", "isotope": "35Cl", "quadrupole_coupling_size_MHz": 3.44, "highest_NQR_line_MHz": 1.83}}}, "ground_state": {"method": "r²SCAN+rVV10", "program": "dft", "energy_above_hull_meV_per_atom": 55, "magnetic_order": "none"}, "notes_on_the_results": {"notes": ["By Löwdin's projections, Cl1's p orbital along the axis of Vzz holds 1.61 electrons, and the two across it 1.86 each on average; Cl2's p orbital along the axis of Vzz holds 1.59 electrons, and the two across it 1.87 each on average; Cl3's p orbital along the axis of Vzz holds 1.65 electrons, and the two across it 1.86 each on average. These counts move charge from anions to cations, so they compare only between sites with like neighbours, and to about 0.03 electron. In our tests such counts followed large changes of a gradient, but not always those of about 10%.", "Where the asymmetry is near 1, Vzz's sign and axis say little.", "The remaining notes are on the crystal's structure and ground state.", "The crystal's relaxation moved far from the starting structure."]}, "run_times": {"this_property": ["r²SCAN+rVV10 single point with electric field gradients (22 atoms, 72 k-points): 1.8 min on 16 vCPUs (Intel Xeon).", "r²SCAN+rVV10 single point (22 atoms, 72 k-points): 48 s on 16 vCPUs (Intel Xeon).", "Together these used 42 vCPU-minutes."]}}